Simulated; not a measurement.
{"material": "amorphous SiO₂/largely crystalline HfO₂ with an oxide layer of 75% Ta and 25% Mg", "family": "dipole layers between amorphous silica and largely crystalline hafnia", "design": {"dopant": "Mg", "codopant": "Ta", "share": 75}, "added_cations_1e14_per_cm2": {"Mg": 1.81, "Ta": 5.44}, "method": "Learned potentials made this structure. NEP89 quenched the two films, and PET-MAD relaxed them, and then, with every mass set to 25 u, melted the middle of the stack at 5000 K, held it at 3200 K for 4.5 ps, cooled it to 1400 K in 9 ps and then to 100 K, and relaxed it. r²SCAN at 500 eV (PAW, Γ point, dipole correction) then relaxed it for up to 12 steps, towards 0.12 eV/Å. Atoms tagged 0 stayed where the potentials put them, and those tagged 2 moved as one body. The undoped stacks' and crystalline oxides' values were calculated beforehand in the DFT code, with the same PAW files. A threshold shift is the vacuum step of a blank, which is the same stack with a layer of HfO₂, less this stack's.", "check_against_measurements": "This method missed its check: for six elements, differences between mean shifts were 0.32 V off, where 0.25 was allowed and predicting no change gives 0.44. That supports a large change's direction, and not its size. The other quantities are unchecked.", "limits": "There is no silicon channel, gate metal or fixed charge, and the layer was put at the interface by hand. The potentials have no explicit long-range electrostatics. PET-MAD's energies favour large dipoles more than r²SCAN's do, so it probably exaggerates differences between layers. The slab's free faces can set its gap. The melt's height is fixed by an assumed volume for each oxide, which the added thickness mostly repeats.", "note": "This is one small glass. Its step scatters from glass to glass by 0.6 to 1.2 V, depending on the layer, so only the mean of many is a prediction. A state's shares are as the DFT code divides it among the atoms, and another division would give other shares.", "zero_of_the_shifts": "The blank only adds HfO₂ to HfO₂, which should shift nothing, yet its vacuum step lies 0.26 ± 0.05 V from that of the stack with no layer, for an unknown cause. So the zero of these shifts is unsure by about that much, and those from the blank were mostly more negative than the measured ones. This layer's mean shift is negative from the blank and positive from the stack with no layer, so the calculation doesn't show which way it moves a threshold.", "threshold_shift_of_all_cells_V": {"mean": -0.148, "standard_error": 0.067, "cells": 127, "mean_from_the_stack_with_no_layer": 0.116}, "r2SCAN": {"vacuum_step_hafnia_less_silica_eV": -1.392, "slab_gap_eV": 4.024, "highest_filled_state_shares": {"O": 0.95, "Si": 0.0, "Hf": 0.05, "Ta": 0.0, "Mg": 0.0}, "lowest_empty_state_shares": {"O": 0.36, "Si": 0.0, "Hf": 0.09, "Ta": 0.55, "Mg": 0.0}, "threshold_shift_V": -0.004, "largest_force_left_eV_per_angstrom": 0.095, "dopants": {"Mg": {"effective_coordination_number": 4.46, "oxygen_bond_angstrom": 2.028, "share_of_its_oxygens_on_Si": 0.0, "share_of_its_oxygens_on_Hf": 0.9}, "Ta": {"effective_coordination_number": 5.09, "oxygen_bond_angstrom": 1.95, "share_of_its_oxygens_on_Si": 0.26, "share_of_its_oxygens_on_Hf": 0.43}}, "Si_O_Si_bridges": 44, "oxygens_on_one_Si": 8, "O_O_bonds": 0}, "structure_from_the_learned_potentials": {"cell_angstrom": [10.5, 10.5, 29.0], "elements": "O O Si O Si O O O O O Si Si O O O O O O O Si O O Si O O O O O Si O O O O Si O Si O Si O O Si O O O Si O O O Si O Si Si Si Si Si O O O O O O O O O Si Si Si Si O Si O Si O O O Hf O O O O O O O Hf Hf O O O O O Hf Hf O O O O O O Hf Hf O O Hf O Hf O O Hf Hf O Hf Hf O O Hf O Hf O O Hf O O O O O O Hf O Hf O O Hf O O O Hf O Hf Hf O O Hf Hf O O O O O O Ta Ta Ta O O O O Ta O O Mg O Mg O O O Ta Ta O O", "tags": "1110110010000111110001001100101010111010100110110100000000110000011111112122121211122221112122111121111112211221122212222121222211221112112221121111111111111111111111111", "positions_angstrom": [[4.829, 2.613, 16.386], [1.049, 5.905, 11.758], [2.157, 0.588, 9.361], [2.556, 7.418, 8.582], [0.098, 2.749, 10.321], [10.22, 7.753, 12.651], [2.048, 0.667, 7.755], [3.734, 3.728, 5.821], [1.779, 9.542, 9.697], [0.396, 8.59, 7.537], [4.088, 7.032, 8.232], [5.14, 9.681, 6.702], [4.251, 5.845, 7.144], [9.314, 2.929, 14.168], [8.512, 8.21, 14.8], [7.718, 3.764, 12.34], [0.146, 7.487, 9.919], [7.004, 8.92, 12.502], [7.866, 5.01, 7.432], [4.957, 4.532, 6.506], [5.914, 10.472, 7.904], [8.138, 0.042, 9.32], [1.022, 4.642, 8.395], [4.654, 8.32, 7.442], [4.949, 10.291, 11.659], [6.306, 8.785, 9.977], [7.579, 8.41, 7.733], [7.849, 2.363, 8.172], [7.879, 2.643, 13.484], [9.134, 9.117, 5.66], [10.315, 3.971, 9.258], [1.551, 3.405, 7.483], [7.263, 4.296, 9.797], [1.189, 8.236, 8.885], [4.669, 7.706, 11.787], [10.264, 6.781, 11.348], [2.815, 2.944, 14.707], [7.139, 3.821, 8.252], [1.202, 3.42, 11.377], [9.204, 5.132, 5.289], [2.027, 4.824, 11.104], [6.347, 9.361, 5.627], [3.873, 10.435, 6.029], [2.139, 5.026, 9.483], [5.728, 8.908, 11.489], [7.524, 7.031, 5.546], [6.202, 5.701, 11.658], [0.901, 1.457, 9.846], [2.306, 0.413, 6.171], [3.564, 1.175, 10.0], [7.704, 5.474, 5.884], [7.001, 9.549, 8.727], [0.225, 5.644, 5.677], [2.143, 3.384, 5.941], [7.676, 8.526, 6.108], [5.615, 3.677, 7.723], [6.231, 4.824, 5.477], [2.024, 1.841, 5.438], [4.804, 6.441, 9.542], [9.077, 2.179, 10.59], [0.423, 7.21, 5.221], [0.58, 5.734, 7.271], [1.295, 9.807, 5.506], [1.266, 4.502, 5.112], [0.193, 8.676, 5.946], [4.763, 6.212, 11.144], [7.563, 4.934, 11.246], [7.837, 1.604, 9.658], [8.868, 5.932, 11.233], [4.863, 1.281, 11.041], [6.314, 1.662, 10.325], [9.679, 3.379, 15.689], [9.074, 6.959, 22.053], [8.982, 5.981, 18.262], [7.324, 9.712, 23.826], [5.577, 8.423, 23.447], [4.023, 8.502, 19.681], [2.079, 4.439, 21.863], [5.597, 6.363, 18.786], [3.828, 2.029, 23.885], [10.245, 2.126, 16.507], [4.003, 3.176, 19.522], [1.877, 5.554, 18.061], [9.08, 3.18, 23.451], [0.326, 0.595, 22.352], [5.582, 4.431, 21.866], [0.33, 2.029, 23.88], [9.774, 10.156, 13.97], [1.491, 0.12, 17.974], [3.487, 0.525, 19.939], [9.075, 8.424, 23.445], [8.982, 9.623, 19.8], [3.822, 9.713, 23.821], [7.326, 7.271, 23.873], [5.663, 0.753, 18.378], [6.418, 5.961, 16.27], [0.315, 4.54, 15.792], [7.445, 8.392, 19.467], [7.326, 5.84, 22.347], [3.864, 1.621, 18.127], [3.7, 10.403, 16.8], [2.172, 2.906, 17.763], [5.766, 9.553, 19.524], [8.812, 2.814, 18.851], [2.008, 9.628, 19.763], [3.823, 7.273, 23.873], [3.826, 4.468, 23.819], [2.138, 4.164, 19.621], [2.264, 4.283, 16.112], [0.322, 9.714, 23.817], [3.824, 5.842, 22.347], [0.257, 6.866, 18.285], [6.368, 3.645, 18.15], [7.33, 2.027, 23.888], [3.827, 0.595, 22.359], [0.328, 4.47, 23.814], [3.7, 6.862, 18.446], [5.58, 9.682, 21.868], [2.077, 6.961, 22.049], [5.58, 3.177, 23.453], [2.079, 1.709, 22.065], [7.304, 0.396, 20.294], [5.576, 6.955, 22.056], [4.055, 5.254, 16.944], [2.074, 9.685, 21.863], [9.078, 4.434, 21.863], [2.079, 3.181, 23.449], [5.579, 1.706, 22.072], [0.041, 1.66, 18.407], [8.228, 3.901, 16.251], [9.077, 1.71, 22.067], [7.328, 0.592, 22.36], [0.403, 5.651, 20.144], [1.61, 9.213, 14.664], [7.38, 5.219, 20.314], [2.075, 8.425, 23.442], [0.339, 0.361, 20.25], [5.533, 4.62, 19.715], [0.325, 5.844, 22.341], [7.331, 4.468, 23.821], [9.07, 9.684, 21.866], [9.182, 4.501, 19.738], [2.033, 9.174, 16.582], [0.327, 7.274, 23.869], [5.24, 8.032, 14.666], [9.007, 0.308, 18.233], [4.61, 0.537, 14.566], [3.553, 5.188, 11.588], [0.268, 7.896, 16.4], [7.863, 9.848, 13.904], [10.377, 8.428, 14.422], [4.553, 2.343, 14.306], [2.751, 5.892, 14.844], [0.5, 3.106, 19.827], [3.674, 7.859, 16.527], [5.088, 4.596, 14.605], [4.503, 6.295, 15.3], [7.75, 1.092, 13.032], [10.478, 8.321, 19.608], [7.394, 1.583, 18.597], [3.643, 5.633, 20.173], [7.198, 7.032, 17.917], [2.013, 8.103, 18.37], [4.615, 2.263, 12.33], [5.958, 8.787, 17.474], [6.341, 4.053, 16.26], [5.195, 9.478, 15.903], [6.891, 10.291, 15.431], [6.637, 2.749, 14.58]]}, "structure_after_r2SCAN": {"cell_angstrom": [10.5, 10.5, 29.0], "elements": "O O Si O Si O O O O O Si Si O O O O O O O Si O O Si O O O O O Si O O O O Si O Si O Si O O Si O O O Si O O O Si O Si Si Si Si Si O O O O O O O O O Si Si Si Si O Si O Si O O O Hf O O O O O O O Hf Hf O O O O O Hf Hf O O O O O O Hf Hf O O Hf O Hf O O Hf Hf O Hf Hf O O Hf O Hf O O Hf O O O O O O Hf O Hf O O Hf O O O Hf O Hf Hf O O Hf Hf O O O O O O Ta Ta Ta O O O O Ta O O Mg O Mg O O O Ta Ta O O", "tags": "1110110010000111110001001100101010111010100110110100000000110000011111112122121211122221112122111121111112211221122212222121222211221112112221121111111111111111111111111", "positions_angstrom": [[4.645, 2.893, 16.207], [0.975, 5.904, 11.757], [2.12, 0.594, 9.355], [2.556, 7.418, 8.582], [0.072, 2.752, 10.314], [10.154, 7.841, 12.539], [2.048, 0.667, 7.755], [3.734, 3.728, 5.821], [1.765, 9.544, 9.7], [0.396, 8.59, 7.537], [4.088, 7.032, 8.232], [5.14, 9.681, 6.702], [4.251, 5.845, 7.144], [9.164, 3.01, 14.026], [8.41, 8.343, 14.693], [7.584, 3.829, 12.244], [0.134, 7.468, 9.874], [6.918, 8.943, 12.418], [7.866, 5.01, 7.432], [4.957, 4.532, 6.506], [5.914, 10.472, 7.904], [8.126, 0.037, 9.347], [1.022, 4.642, 8.395], [4.654, 8.32, 7.442], [4.898, 10.363, 11.621], [6.234, 8.796, 9.935], [7.579, 8.41, 7.733], [7.849, 2.363, 8.172], [7.719, 2.717, 13.378], [9.134, 9.117, 5.66], [10.303, 3.968, 9.241], [1.551, 3.405, 7.483], [7.199, 4.355, 9.768], [1.189, 8.236, 8.885], [4.541, 7.774, 11.723], [10.22, 6.799, 11.3], [2.66, 3.177, 14.505], [7.139, 3.821, 8.252], [1.179, 3.424, 11.363], [9.204, 5.132, 5.289], [1.983, 4.843, 11.112], [6.347, 9.361, 5.627], [3.873, 10.435, 6.029], [2.117, 5.043, 9.494], [5.631, 8.954, 11.43], [7.524, 7.031, 5.546], [6.164, 5.832, 11.642], [0.848, 1.446, 9.832], [2.306, 0.413, 6.171], [3.524, 1.208, 9.949], [7.704, 5.474, 5.884], [7.001, 9.549, 8.727], [0.225, 5.644, 5.677], [2.143, 3.384, 5.941], [7.676, 8.526, 6.108], [5.615, 3.677, 7.723], [6.231, 4.824, 5.477], [2.024, 1.841, 5.438], [4.794, 6.43, 9.532], [9.043, 2.203, 10.594], [0.423, 7.21, 5.221], [0.58, 5.734, 7.271], [1.295, 9.807, 5.506], [1.266, 4.502, 5.112], [0.193, 8.676, 5.946], [4.7, 6.263, 11.13], [7.488, 5.025, 11.194], [7.821, 1.606, 9.655], [8.816, 5.977, 11.184], [4.821, 1.338, 10.966], [6.279, 1.689, 10.265], [9.528, 3.61, 15.487], [8.853, 7.264, 21.838], [8.794, 6.286, 18.046], [7.103, 10.017, 23.611], [5.356, 8.728, 23.232], [3.815, 8.802, 19.481], [1.858, 4.744, 21.648], [5.394, 6.646, 18.573], [3.607, 2.334, 23.67], [10.102, 2.406, 16.359], [3.81, 3.476, 19.327], [1.68, 5.844, 17.835], [8.86, 3.485, 23.236], [0.105, 0.9, 22.137], [5.361, 4.736, 21.651], [0.109, 2.334, 23.665], [9.603, 10.306, 13.804], [1.299, 0.42, 17.786], [3.297, 0.824, 19.748], [8.854, 8.729, 23.23], [8.769, 9.915, 19.596], [3.6, 10.018, 23.606], [7.104, 7.576, 23.658], [5.471, 1.04, 18.17], [6.227, 6.211, 16.08], [0.156, 4.78, 15.506], [7.235, 8.688, 19.278], [7.105, 6.145, 22.132], [3.678, 1.918, 17.935], [3.515, 10.666, 16.653], [2.003, 3.207, 17.561], [5.556, 9.857, 19.339], [8.607, 3.098, 18.679], [1.811, 9.925, 19.558], [3.602, 7.578, 23.658], [3.605, 4.773, 23.604], [1.944, 4.466, 19.405], [2.094, 4.53, 15.887], [0.101, 10.019, 23.602], [3.604, 6.147, 22.132], [0.076, 7.152, 18.108], [6.191, 3.918, 17.957], [7.109, 2.332, 23.673], [3.606, 0.9, 22.144], [0.107, 4.775, 23.599], [3.506, 7.162, 18.231], [5.359, 9.987, 21.653], [1.856, 7.266, 21.834], [5.36, 3.482, 23.238], [1.858, 2.014, 21.85], [7.099, 0.701, 20.082], [5.355, 7.26, 21.841], [3.857, 5.531, 16.736], [1.853, 9.99, 21.648], [8.857, 4.739, 21.648], [1.858, 3.486, 23.234], [5.358, 2.011, 21.856], [-0.16, 1.944, 18.252], [8.087, 4.176, 16.037], [8.856, 2.015, 21.852], [7.107, 0.897, 22.145], [0.196, 5.957, 19.928], [1.478, 9.462, 14.481], [7.17, 5.519, 20.095], [1.854, 8.73, 23.227], [0.119, 0.668, 20.045], [5.331, 4.915, 19.502], [0.104, 6.149, 22.126], [7.11, 4.773, 23.606], [8.849, 9.99, 21.651], [8.967, 4.804, 19.524], [1.861, 9.466, 16.4], [0.106, 7.579, 23.654], [5.087, 8.279, 14.494], [8.806, 0.59, 18.02], [4.455, 0.768, 14.432], [3.504, 5.237, 11.592], [0.136, 8.148, 16.222], [7.704, 9.94, 13.806], [10.272, 8.608, 14.265], [4.401, 2.577, 14.137], [2.604, 6.122, 14.6], [0.299, 3.429, 19.618], [3.471, 8.121, 16.296], [4.951, 4.812, 14.418], [4.339, 6.531, 15.094], [7.548, 1.182, 12.922], [10.281, 8.638, 19.393], [7.205, 1.862, 18.374], [3.431, 5.935, 19.953], [7.003, 7.317, 17.724], [1.827, 8.394, 18.184], [4.548, 2.395, 12.187], [5.707, 9.04, 17.327], [6.199, 4.303, 16.067], [4.998, 9.729, 15.729], [6.745, 10.456, 15.321], [6.476, 2.911, 14.463]]}, "run_times": ["melt and quench of 2 cells with the learned potential PET-MAD, 64 runs (169 atoms): 2,224 to 4,476 s each on 4 vCPUs (AMD EPYC, Intel Xeon).", "r²SCAN relaxation, 128 runs (169 atoms): 119 to 1,225 s each on 16 vCPUs (AMD EPYC, Intel Xeon).", "HSE06 single point, 4 runs (169 atoms): 440 to 830 s each on 16 vCPUs (AMD EPYC, Intel Xeon)."]}